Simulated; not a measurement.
{"formula": "CuSeO3", "space_group": "P2_1/c", "property": "orbital make-up of the electronic states", "method": {"name": "r²SCAN+U (U = 3 eV on Cu), with Löwdin's projections of the states", "program": "our DFT code", "known_error": "In our tests on eleven compounds of Cr to Ni, VASP's U, which acts on other orbitals than our DFT code's, gave the d states 1 to 9 points more of the valence edge, in one made the lowest empty state another band's, and moved the d states' centre up by up to 0.4 eV and the anion's p down by up to 0.6 in the five where those were compared, while another choice of orbitals often changes a share by 10 to 60% of itself."}, "notes": ["Our DFT code projects the states on free atoms' orbitals, made orthogonal by Löwdin's method, and our own script averages over energy, so counts and shares are approximate.", "A shell's centre is the mean energy of the middle 80% of its filled states, over all its element's atoms, and its marks are the means around their 10% and 90% points. Its count includes its share of the bonds, so a formally empty shell has one too.", "What a shell has below the lowest energy that is counted, as in the 2s bands of N, O and F, is left out, so its count can be short.", "Energies are from the valence-band top, and states are counted down to −12 eV. A shell may have gaps between its marks, so its centre is a mean and needn't be a level. Weight in a distant band can pull a mark far out, and the centre too.", "The U lowers the filled states of the shell that it acts on and raises the empty ones, so these figures depend on its size.", "The shares of the highest filled and the lowest empty state are means over any states that are degenerate with them. Those within 0.3 eV can differ, since a flatter band nearby can outweigh that state.", "The rest of the states lies in shells that aren't named, such as most elements' outer s, or in no orbital, as between the atoms. Most metals' empty p shells aren't projected on, so their neighbours' counts and shares take in part of that weight.", "These states are calculated without spin–orbit coupling, which would split Se 4p.", "The remaining notes are on the crystal's structure and ground state.", "In our tests on ten oxides and oxychlorides of divalent Cu, the gap in r²SCAN with a U missed measured ones by 0.4 eV on average, and was from 1.0 too narrow to 0.4 too wide.", "r²SCAN+U can choose the wrong magnetic order, or give one to a crystal that really has none."], "caution": "The crystal's structure or ground state is in some doubt; see the notes after the results.", "values": {"filled_shells": {"Cu 3d": {"electrons_per_atom": 9.2, "centre_eV": -3.2, "lower_mark_eV": -5.4, "upper_mark_eV": -1.2}, "Se 4p": {"electrons_per_atom": 2.1, "centre_eV": -4.86, "lower_mark_eV": -6.9, "upper_mark_eV": -1.2}, "O 2p": {"electrons_per_atom": 5.0, "centre_eV": -2.94, "lower_mark_eV": -6.7, "upper_mark_eV": -0.5}}, "shares_within_0.3_eV_of_the_valence_band_top_percent": {"O 2p": 72, "Cu 3d": 15, "Se 4p": 6, "the rest": 8}, "shares_within_0.3_eV_of_the_conduction_band_bottom_percent": {"Cu 3d": 67, "O 2p": 22, "Se 4p": 5, "the rest": 6}, "shares_of_the_highest_filled_state_percent": {"O 2p": 71, "Cu 3d": 18, "Se 4p": 4, "the rest": 6}, "shares_of_the_lowest_empty_state_percent": {"Cu 3d": 67, "O 2p": 19, "Se 4p": 6, "the rest": 8}}, "structure": {"cell": {"a": 7.72, "b": 8.284, "c": 10.599, "beta": 127.28}, "sites": [["Cu", "4e", 0.0545, 0.2051, 0.0283], ["Cu", "4e", 0.2982, 0.1004, 0.8842], ["Se", "4e", 0.1462, 0.0305, 0.3297], ["Se", "4e", 0.4068, 0.6359, 0.2088], ["O", "4e", 0.0285, 0.565, 0.3693], ["O", "4e", 0.0387, 0.0623, 0.6573], ["O", "4e", 0.1616, 0.2186, 0.4102], ["O", "4e", 0.2516, 0.6988, 0.6599], ["O", "4e", 0.3526, 0.2204, 0.2307], ["O", "4e", 0.4597, 0.5823, 0.3877]], "relaxed_in": "r²SCAN+U (U = 3 eV on Cu)", "starting_structure": "a measured one from the Crystallography Open Database"}, "ground_state": {"method": "r²SCAN+U", "program": "our DFT code", "energy_above_hull_meV_per_atom": 0, "magnetic_order": "antiferromagnetic"}, "notes_on_the_results": {"notes": ["The remaining notes are on the crystal's structure and ground state.", "The electrons with a U may settle in several states, and this is the lowest that a search found in this cell."]}, "run_times": {"this_property": ["Our DFT code, r²SCAN+U single point with density of states (80 atoms, 3×3×3 k-mesh, 210-point k-mesh for the density of states, spin-polarised): 13 min on 16 vCPUs (AMD EPYC)."]}}